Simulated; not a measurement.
{"formula": "TaNb3V8", "space_group": "P3m1", "property": "optical response and colour of a metal", "method": {"name": "r²SCAN", "program": "dft", "known_error": "In our tests on 21 metals, its reflectance near 633 nm missed the measured one by 4 percentage points in the median, but by 19 to 28 in copper, TiN and AuAl₂, and in an earlier test by 38 in VN."}, "notes": ["The spectrum is that of independent particles, without local fields or spin–orbit coupling. The free electrons' damping isn't calculated, but taken as 0.1 eV. The transitions between bands are smeared by 0.1 eV, and their lifetimes, which would smooth peaks and dips, are left out.", "A reflectance is a flat surface's at normal incidence, and the colour is that of its mirror reflection in daylight. They and ε are means over polarisations. The film is free-standing and has that mean ε, and the sunlight is AM1.5G. The sphere is far smaller than the wavelength, and a value for a range is a mean over photon energy.", "The lowest plasmon is taken as the first energy at which ε₁ rises through zero with an ε₂ under 2, or under 5 if that zero is sharp. The strongest peak of energy loss can lie far higher. Over 8 eV ε₁ often grazes zero, so the plasmon can be many eV wide, and another zero could have counted. Its energy hasn't been tested against measurement."], "structure": {"cell": {"a": 5.082, "c": 8.065}, "sites": [["Ta", "1a", 0, 0, 0], ["Nb", "1a", 0, 0, 0.3755], ["Nb", "1b", "1/3", "2/3", 0.4993], ["Nb", "1b", "1/3", "2/3", 0.8772], ["V", "1c", "2/3", "1/3", 0.4376], ["V", "1c", "2/3", "1/3", 0.9378], ["V", "3d", 0.4974, 0.5026, 0.1871], ["V", "3d", 0.8361, 0.1639, 0.6885]], "relaxed_in": "r²SCAN", "starting_structure": "a calculated one from the Open Quantum Materials Database"}, "values": {"unscreened_plasma_energy_of_free_electrons_eV": 2.6, "least_unscreened_plasma_energy_over_polarisations_eV": 2.37, "polarisation_of_plasmon_and_onset": "across c", "lowest_plasmon_eV": 10.09, "interband_onset_eV": null, "reflectance_percent": {"450 nm": 61, "550 nm": 65, "633 nm": 63, "650 nm": 63}, "permittivity_at_633_nm": {"ε1": 3.9, "ε2": 39}, "interband_ε2": {"0.5 eV": 69, "0.75 eV": 54, "1 eV": 52, "1.25 eV": 44, "1.5 eV": 44, "2 eV": 39, "3 eV": 20, "5 eV": 14}, "colour_CIELAB": {"L*": 84, "a*": -2, "b*": 3, "C*": 4}, "sunlight_absorbed_by_an_opaque_piece_percent": 37, "daylight_through_a_10_nm_film_percent": 11, "width_of_hyperbolic_range_eV": 0.0, "absorption_of_a_small_sphere_in_water_um2_per_um3": {"400 to 700 nm": 9.5, "700 to 1350 nm": 2.9}, "mean_interband_ε2_from_800_to_2500_nm": 51}, "ground_state": {"method": "r²SCAN", "program": "dft", "energy_above_hull_meV_per_atom": 0, "magnetic_order": "none"}, "notes_on_the_results": {"notes": ["The free electrons' plasma energy is 2.60 eV (2.7 across c and 2.4 along c). The plasmon is given for light polarised across c, where the crystal conducts best. That polarisation's ε₁ first rises through zero at 0.62 eV, but with an ε₂ of 56 that is too damped to count as a plasmon. The lowest zero that is sharp, or has little loss, is the plasmon at 10.09 eV.", "Up to 8 eV, the mean ε₂ of the transitions between bands has a local peak of 23 at 4.4 eV. For light polarised across c, the ε₂ of the transitions between bands is already over 1 at 0.3 eV, the lowest energy that is looked at, so no onset is given. A clear window, in which it stays under 1 just above the plasmon, is looked for only where the plasmon lies under 5 eV.", "Between 0.5 and 5 eV, a small sphere of it in water absorbs with its most prominent peak at 4.04 eV, where its cross-section for each volume is 26 μm² per μm³ and ε is −1.1 + 16i for the polarisation that absorbs most. The sphere's plasmon needs ε₁ near −3.5 and a small ε₂.", "From 0.36 eV to 0.61 eV, ε₁ is negative for one polarisation and positive for another, and that is the widest of several such stretches. But to count as hyperbolic it has to be larger in size than ε₂ in both, and no such range is 0.05 eV wide. Within that stretch it comes nearest at 0.49 eV, where ε is −21 + 70i across c and 26 + 86i along c."]}, "run_times": {"this_property": ["r²SCAN single point with independent-particle optics (12 atoms, 450 k-points, 196 bands, k·p interpolation between the k-points): 2.4 min on 4 vCPUs (AMD EPYC)."]}}